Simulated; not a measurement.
{"formula": "Cu3Zn", "space_group": "P6_3/mmc", "property": "relaxed structure and formation energy", "method": {"name": "r²SCAN", "program": "dft", "known_error": "On alloys and other crystals with few anions or none in our tests, it missed measured formation enthalpies by 0.05 eV per atom and volumes by 1.5% on average. Its competing phases and elements may have used any of our builds. Put on one zero, their energies agreed within 0.13 meV per atom in nine of ten, but about one magnetic run in fifty ended in another state."}, "notes": ["A learned potential took the relaxation's first steps, and DFT finished it. No distortion of lower symmetry was looked for, except any that an order of spins or orbitals brings, so the crystal may be unstable against one.", "The hull is built from a list of measured and predicted phases of these elements, in the same method. Most of those were relaxed by a learned potential and then loosely by DFT, which in a few left the potential's cell as it was.", "In our tests the cohesive energies of 22 transition metals missed by 0.4 eV per atom on average, and a compound carries its elements' errors in proportion.", "The states at the Fermi level are averaged over about 0.1 eV.", "The formation energy is relative to fcc Cu and hcp Zn."], "structure": {"cell": {"a": 5.126, "c": 4.181}, "sites": [["Cu", "6h", 0.8347, 0.6694, 0.25], ["Zn", "2c", "1/3", "2/3", 0.25]], "relaxed_in": "r²SCAN", "before_relaxation": {"source": "a calculated one from the Alexandria database", "space_group": "P6_3/mmc", "cell": {"a": 5.187, "c": 4.264}, "sites": [["Cu", "6h", 0.8348, 0.6696, 0.25], ["Zn", "2c", "1/3", "2/3", 0.25]]}}, "values": {"formation_energy_eV_per_atom": -0.076, "energy_above_hull_meV_per_atom": 0, "cohesive_energy_eV_per_atom": 3.36, "band_gap_eV": 0.0, "states_at_fermi_level_per_eV_per_atom": 0.25, "unenhanced_sommerfeld_coefficient_mJ_per_K2_per_mol_of_atoms": 0.59, "density_g_per_cm3": 8.94, "volume_Å3_per_atom": 11.89, "magnetic_order": "none", "dimensions_of_bonding": 3, "is_polar": false, "nearest_neighbours_Å": {"Cu–Cu": 2.54, "Cu–Zn": 2.56}, "neighbours": {"Cu": "8 Cu (2 at 2.54, 4 at 2.55 and 2 at 2.58 Å) and 4 Zn (2 at 2.56 and 2 at 2.57 Å) [anticuboctahedron]", "Zn": "12 Cu (6 at 2.56 and 6 at 2.57 Å) [anticuboctahedron]"}, "shortest_distances_of_other_pairs_Å": {"Zn–Zn": 3.62}, "lowest_mixture_of_other_formulas": [{"formula": "Cu8Zn3", "space_group": "C2/m", "share_of_atoms": 0.733, "formation_energy_eV_per_atom": -0.076, "structure_is_from": "Alexandria"}, {"formula": "Cu13Zn3", "space_group": "P-6m2", "share_of_atoms": 0.267, "formation_energy_eV_per_atom": -0.055, "structure_is_from": "Alexandria"}], "energy_above_that_mixture_meV_per_atom": -5}, "measured": ["Measured on Cu3Zn (phase not stated): formation enthalpy -30.1 kJ/mol (298 K)."], "notes_on_the_results": {"notes": ["Another structure of this formula, one built by analogy with a form of Au₃Zn, in space group I4/mmm, is level with the crystal, and has nearly the same volume.", "The relaxed crystal is itself among the listed phases, one built by analogy with a form of Ag₃Zn.", "No lower state came from starting with parallel spins."]}, "run_times": {"relaxation_and_ground_state": ["The learned potential PET-MAD, first guess at the structure, which DFT may not use (8 atoms): 12 s on 4 vCPUs (AMD EPYC).", "r²SCAN single point, 5 runs (8 atoms): from 8 s (150 k-points, spin-polarised) to 12 s (1,200 k-points) on 4 vCPUs (AMD EPYC), summing to 47 s.", "r²SCAN relaxation (8 atoms, 576 k-points, 4 steps): 14 s on 4 vCPUs (AMD EPYC).", "r²SCAN relaxation (8 atoms, 1,200 k-points, 4 steps): 10 s on 16 vCPUs (AMD EPYC).", "r²SCAN single point with band energies (8 atoms, 640 k-points, bands at 209 k-points): 19 s on 4 vCPUs (AMD EPYC).", "Together these used 8.8 vCPU-minutes."]}}